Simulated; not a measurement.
{"film": "amorphous In–Ga–Zn oxide (In:Ga:Zn = 4:2:3)", "defect": "an oxygen vacancy", "method": "Plane-wave PAW DFT in VASP 6.6.1, with the potentials In_d, Ga_d_GW, Zn, O and H, at 450 eV, in a periodic amorphous cell of about 72 metal atoms, made self-consistent at the one k-point (¼, ¼, ¼). Each run begins with a rough one in PBEsol, which in a charged cell gives a BRMIX warning, as it starts from neutral atoms. Every run is a single point at a structure that r²SCAN relaxed in our DFT code, in a cell that a learned potential had quenched. A defect's structure is a minimum from a search about one site. It needn't be the lowest there, nor its charge the stable one. The cell has one defect for about 100 O, and a uniform background cancels any charge. Its O are matched to the perfect film's by the least movement, which also names any vacant site, and a distance from the defect is from the nearest of that site and its H. r²SCAN and LAK are meta-GGAs, and HSE06 is a screened hybrid. A quadrupole coupling, as NMR sees it, is C_Q = eQV_zz/h, where V_zz is the largest principal value in size of the electric field gradient at the nucleus, with the atoms at rest and no spin. η is that tensor's asymmetry, from 0 to 1, and near 1 the sign of C_Q means little. Q is 2.85783 for ²H, −25.58 for ¹⁷O, 772 for ¹¹⁵In, 107 for ⁷¹Ga and 122 for ⁶⁷Zn, in mb (Pyykkö, Mol. Phys. 116, 1328, 2018), the last good to 8%. The cores are frozen, so their polarisation is left out. The atoms described are any H, any hydroxyl's O, the nearest metal to any H on metal and, where electrons are trapped, the nearby metal or pair of metals whose spheres gain most s electrons in r²SCAN. Beside an H, those must also match the metals that hold the electrons in our DFT code. If that leaves no O or no metal, the most changed one is added, which is that within 4 Å whose 1s level the defect moves most, up or down. In, Ga and Zn count as bonded to O within 2.65, 2.35 and 2.5 Å, and to H within 2.45, 2.2 and 2.25, and H to O within 1.3.", "film's_making": "The film is modelled by 6 cubic, periodic and stoichiometric cells of 168 atoms, with no surface and no hydrogen of their own. A learned potential cooled each from a melt, at 10 K/ps from 1,900 to 700 K, at no pressure. 2 more of this film's cells were dropped for beginning to crystallise. r²SCAN relaxed the cells to zero pressure, though a cube keeps a shear stress of about 1 GPa, and aged them: it put a vacancy (neutral, and +2) or a proton at each O, or a hydride beside each metal atom, relaxed, undid that and relaxed again, and kept any form that was over 0.04 eV lower with no O–O or metal–metal bond. A wider search can still find lower ones. A sputtered or ALD film isn't made so, and its structure may differ.", "known_errors": "Against PySCF's r²SCAN with all electrons in 11 small molecules, the gradients at In, Ga and Zn were on average 10 to 12% too small with the usual potentials, and 2 to 4% with semicore ones, which free the next s and p shells. With either they were about 4% too small at O, and 3% too large at H. In four cells of amorphous InGaZnO₄, semicore potentials raised In's by 10%, Ga's by 9% and Zn's by 4%. No value here is corrected for that. In five defects' cells with the usual potentials, a cutoff of 600 eV or four k-points moved an element's in r²SCAN by under 1% on average. No larger cell was tried, and no second code has repeated a film.", "lab_check": "Against seven measured couplings of Zn, Ga and O in crystalline oxides and hydroxides, r²SCAN's median miss was 20%, which misses our bar of 15%, LAK's 20% and HSE06's 18%. r²SCAN's were 20 to 26% too small at three Ga, 43% at the one Zn, and up to 17% too large at three O. With semicore potentials, which we tried afterwards, its median miss was 18%. We found none at In or H, or in a film.", "series": "Quadrupole couplings: oxygen vacancies in amorphous In–Ga–Zn oxide (In:Ga:Zn = 4:2:3)", "cell": {"name": "cell 6, site 152", "atoms_with_no_defect": "In32 Ga16 Zn24 O96", "side_Å": 13.03, "film's_density_g/cm³": 6.04}, "charge": "+2", "metals_about_the_vacant_site_in_the_perfect_film": "InGaZn2", "atoms_within_4_Å_of_the_defect_or_described_below,_by_their_numbers_in_this_cell,_xyz_in_Å": "the vacant site: 0.00 0.00 0.00; Zn 59: -1.40 1.16 -1.04; O 122: -0.14 0.32 -2.27; O 140: -0.50 2.37 0.21; In 26: 1.38 1.73 1.10; Ga 45: 1.61 0.27 -1.98; O 77: 0.29 0.62 2.48; Zn 56: 0.18 -2.37 1.33; O 110: 2.29 1.60 -0.82; O 153: -0.63 -2.86 -0.31; O 141: -2.66 -0.38 -1.32; O 88: 1.92 -1.61 1.68; O 146: 2.28 -1.35 -1.68; Zn 70: 3.04 -1.78 0.12; In 8: -2.23 -2.64 -1.58; O 126: -1.12 -2.43 2.73; O 158: 3.08 0.91 2.15; O 139: -3.45 -0.62 1.69; In 1: -1.16 1.76 3.28", "about_this_form": ["The film doesn't go back once this defect is undone, so its changes include a lasting rearrangement."], "nuclei": [{"nucleus": "¹⁷O of atom 110", "is": "the most changed O within 4 Å", "neighbours_(and_how_many_O_each_metal_has)": "Ga at 1.89 Å (4 O), Zn at 1.97 Å (4 O), In at 2.13 Å (5 O), In at 2.21 Å (5 O)", "from_the_defect_Å": 2.91, "in_the_perfect_film": "Zn at 1.86 Å (4 O), In at 2.04 Å (6 O), In at 2.05 Å (5 O)", "moved_from_there_Å": 0.17, "in_the_perfect_film_in_r²SCAN": {"C_Q_MHz": 5.51, "η": 0.33}, "C_Q_MHz": {"r²SCAN": 1.35, "LAK": 1.27, "HSE06": 1.43}, "η": {"r²SCAN": 0.6, "LAK": 0.71, "HSE06": 0.47}}, {"nucleus": "¹¹⁵In of atom 26", "is": "the most changed metal within 4 Å", "neighbours": "O at 2.08, 2.13, 2.14, 2.16 and 2.18 Å; nearest metal In at 3.24 Å", "from_the_defect_Å": 2.47, "in_the_perfect_film": "O at 2.04, 2.18, 2.19, 2.24, 2.26 and 2.30 Å; nearest metal Zn at 3.19 Å", "moved_from_there_Å": 0.24, "in_the_perfect_film_in_r²SCAN": {"C_Q_MHz": 238, "η": 0.9}, "C_Q_MHz": {"r²SCAN": 240, "LAK": 236, "HSE06": 254}, "η": {"r²SCAN": 0.34, "LAK": 0.33, "HSE06": 0.31}}], "other_atoms_within_4_Å": {"columns": "the atom (and its neighbours), its distance from the defect in Å, C_Q in MHz in the perfect film in r²SCAN, the same here in r²SCAN, LAK and HSE06, and η here in r²SCAN", "rows": ["Zn 59 (4 O) 2.10 -33.5 -17.9 -18.2 -19.1 0.94", "O 122 (InGaZn, was In2GaZn) 2.30 -3.31 2.83 2.57 2.98 0.55", "O 140 (In2Zn, was In3Zn) 2.43 2.62 6.05 5.66 6.29 0.22", "Ga 45 (4 O) 2.56 16.4 26.3 26.3 27.3 0.71", "O 77 (In3, was In3Zn) 2.57 -3.07 4.62 4.23 4.88 0.46", "Zn 56 (4 O, was 5 O) 2.72 -25.6 31.6 32.2 32.3 0.25", "O 153 (InGaZn, was InGa2Zn) 2.94 -3.33 4.95 4.59 5.15 0.43", "O 141 (In3Zn, was In2Zn) 2.99 4.67 2.47 2.28 2.59 0.30", "O 88 (InZn3) 3.02 2.16 2.19 2.14 2.21 0.50", "O 146 (InGaZn) 3.14 5.86 6.09 5.72 6.27 0.24", "Zn 70 (4 O) 3.52 -6.1 13.8 14.0 14.2 0.46", "In 8 (5 O) 3.80 259 -288 -285 -306 0.66", "O 126 (In2Zn) 3.82 6.05 5.27 4.82 5.52 0.58", "O 158 (In4) 3.86 2.19 2.12 1.96 2.29 0.61", "O 139 (In2Ga) 3.89 -3.62 4.03 3.61 4.29 0.82", "In 1 (4 O, was 5 O) 3.89 157 262 258 275 0.72"]}, "run_times": ["r²SCAN ground state, with core levels and field gradients, in VASP, 2 runs (167 to 168 atoms): 496 to 584 s each on 16 vCPUs (AMD EPYC, Intel Xeon).", "LAK ground state, with core levels and field gradients, in VASP (167 atoms): 1,191 s on 16 vCPUs (AMD EPYC).", "HSE06 ground state, with core levels and field gradients, in VASP (167 atoms): 3,106 s on 16 vCPUs (AMD EPYC)."]}